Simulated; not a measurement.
{"series": "F in place of O, in a stack of orthorhombic Hf₀.₅Zr₀.₅O₂ between W(001) electrodes with 6.0 more O per nm², by its depth", "what_changes": "its depth", "about": "These values are gathered from the members' own records, and the series may have further members that aren't given here. A pair of members is compared in the methods that have both. The methods disagree on it if two put it in opposite orders, each by more than any stated margin, and it's otherwise too close to tell if one is within that margin. Signs are counted likewise. A percentage is null where the mean size is within the margin. Agreement between methods doesn't show that they're right.", "quantities": [{"quantity": "the formation energy at the electrode's Fermi level, with atoms from their elements, in eV", "methods_and_checks": ["Plane-wave PAW DFT, with waves that fade out about a cutoff of 510 eV and end at 561, a shifted 2×2×1 k-mesh and 0.2 eV of Gaussian smearing, extrapolated to none. The meta-GGA r²SCAN relaxed all the atoms, and so did the screened hybrid HSE06 for a defect that was put over 3.5 Å into the oxide. The other values, with the meta-GGA LAK's and the GGA PBEsol's, are single points on r²SCAN's structures. Each functional's last run had a search for lower electronic states, and a free spin unless a note says otherwise. A hybrid gives the oxide the widest gap of these, and is the least suited to the metal. Against 10 measured barriers for electrons, in stacks with stoichiometric interfaces, HSE06 was 1.34 eV off on average (42% of their size), mostly too low. That failed our check, as it did no better between like cases than predicting no change. Against 8 measured barriers for electrons, in stacks with oxidised interfaces, HSE06 was 0.80 eV off on average (25% of their size), mostly too low. That failed our check, as it did no better between like cases than predicting no change. A defect's shift of the barrier had the measured sign in 9 of 9 cases in HSE06, as a median over sites, though 7 of those medians were under 0.1 eV. No formation energy or size of a shift was checked. The cell is neutral, so any charge on the defect comes from the electrodes, whose Fermi level sets it. Every value is for this cell's 7.5 × 10¹³ defects per cm², with no correction to a lone defect. Inside the oxide that density favours smaller charges, lowers a positive defect's levels and raises a negative one's. No value has vibrations or temperature. "], "members": [{"member": "2.4 Å from the electrode's outer plane at interface 1, where O83 had two Zr and one W", "note": "In LAK the spins of far atoms differ from the clean stack's, which adds noise to that energy.", "HSE06": -0.38, "LAK": -0.32, "r²SCAN": -0.3, "PBEsol": -0.15}, {"member": "8.9 Å from the electrode's outer plane at interface 2, in the orthorhombic Hf₀.₅Zr₀.₅O₂, where O174 had two Hf and one Zr", "note": "Its charge state is +1 in HSE06, LAK and r²SCAN.", "HSE06": -0.15, "LAK": -0.17, "r²SCAN": -0.12}, {"member": "1.9 Å from the electrode's outer plane at interface 2, where O250 had two W and one Hf", "HSE06": -0.24, "LAK": -0.24, "r²SCAN": -0.21, "PBEsol": -0.05}], "agreement": {"margin": 0.05, "all methods": {"on_each_member's_sign": {"agree": 2, "disagree": 0, "too_close_to_tell": 1}, "on_each_pair's_order": {"agree": 3, "disagree": 0}}, "LAK against HSE06": {"on_each_member's_sign": {"agree": 3, "disagree": 0}, "on_each_pair's_order": {"agree": 3, "disagree": 0}, "mean_difference": 0.0133, "mean_absolute_difference_as_percent_of_the_mean_size": 10.4, "mean_absolute_difference_in_changes_between_members_as_percent_of_their_mean_size": 34.8}, "r²SCAN against HSE06": {"on_each_member's_sign": {"agree": 3, "disagree": 0}, "on_each_pair's_order": {"agree": 3, "disagree": 0}, "mean_difference": 0.0467, "mean_absolute_difference_as_percent_of_the_mean_size": 18.2, "mean_absolute_difference_in_changes_between_members_as_percent_of_their_mean_size": 21.7}, "PBEsol against HSE06": {"on_each_member's_sign": {"agree": 1, "disagree": 0, "too_close_to_tell": 1}, "on_each_pair's_order": {"agree": 1, "disagree": 0}, "mean_difference": 0.21, "mean_absolute_difference_as_percent_of_the_mean_size": 67.7, "mean_absolute_difference_in_changes_between_members_as_percent_of_their_mean_size": 28.6}}}, {"quantity": "the shift of the electron barrier at the nearer interface, in eV", "methods_and_checks": ["Plane-wave PAW DFT, with waves that fade out about a cutoff of 510 eV and end at 561, a shifted 2×2×1 k-mesh and 0.2 eV of Gaussian smearing, extrapolated to none. The meta-GGA r²SCAN relaxed all the atoms, and so did the screened hybrid HSE06 for a defect that was put over 3.5 Å into the oxide. The other values, with the meta-GGA LAK's and the GGA PBEsol's, are single points on r²SCAN's structures. Each functional's last run had a search for lower electronic states, and a free spin unless a note says otherwise. A hybrid gives the oxide the widest gap of these, and is the least suited to the metal. Against 10 measured barriers for electrons, in stacks with stoichiometric interfaces, HSE06 was 1.34 eV off on average (42% of their size), mostly too low. That failed our check, as it did no better between like cases than predicting no change. Against 8 measured barriers for electrons, in stacks with oxidised interfaces, HSE06 was 0.80 eV off on average (25% of their size), mostly too low. That failed our check, as it did no better between like cases than predicting no change. A defect's shift of the barrier had the measured sign in 9 of 9 cases in HSE06, as a median over sites, though 7 of those medians were under 0.1 eV. No formation energy or size of a shift was checked. The cell is neutral, so any charge on the defect comes from the electrodes, whose Fermi level sets it. Every value is for this cell's 7.5 × 10¹³ defects per cm², with no correction to a lone defect. Inside the oxide that density favours smaller charges, lowers a positive defect's levels and raises a negative one's. No value has vibrations or temperature. "], "members": [{"member": "2.4 Å from the electrode's outer plane at interface 1, where O83 had two Zr and one W", "note": "In LAK the spins of far atoms differ from the clean stack's, which adds noise to that energy.", "HSE06": -0.1, "LAK": -0.08, "r²SCAN": -0.08, "PBEsol": -0.06}, {"member": "1.9 Å from the electrode's outer plane at interface 2, where O250 had two W and one Hf", "HSE06": -0.06, "LAK": -0.05, "r²SCAN": -0.04, "PBEsol": -0.03}], "agreement": {"margin": 0.02, "all methods": {"on_each_member's_sign": {"agree": 2, "disagree": 0}, "on_each_pair's_order": {"agree": 1, "disagree": 0}}, "LAK against HSE06": {"on_each_member's_sign": {"agree": 2, "disagree": 0}, "on_each_pair's_order": {"agree": 1, "disagree": 0}, "mean_difference": 0.015, "mean_absolute_difference_as_percent_of_the_mean_size": 18.8, "mean_absolute_difference_in_changes_between_members_as_percent_of_their_mean_size": 25.0}, "r²SCAN against HSE06": {"on_each_member's_sign": {"agree": 2, "disagree": 0}, "on_each_pair's_order": {"agree": 1, "disagree": 0}, "mean_difference": 0.02, "mean_absolute_difference_as_percent_of_the_mean_size": 25.0, "mean_absolute_difference_in_changes_between_members_as_percent_of_their_mean_size": 0.0}, "PBEsol against HSE06": {"on_each_member's_sign": {"agree": 2, "disagree": 0}, "on_each_pair's_order": {"agree": 1, "disagree": 0}, "mean_difference": 0.035, "mean_absolute_difference_as_percent_of_the_mean_size": 43.8, "mean_absolute_difference_in_changes_between_members_as_percent_of_their_mean_size": 25.0}}}]}